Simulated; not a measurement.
{"series": "dissociative adsorption, as the reaction changes (crystal: Si₀.₂₅Ge₀.₇₅; face: (001)-2×1; cover of the other sites: H; at the two atoms of one dimer (bare Si and bare Si))", "what_changes": "the reaction", "about": "These values are gathered from the members' own records, and the series may have further members that aren't given here. A pair of members is compared in the methods that have both. The methods disagree on it if two put it in opposite orders, each by more than any stated margin, and it's otherwise too close to tell if one is within that margin. Signs are counted likewise. A percentage is null where the mean size is within the margin. Agreement between methods doesn't show that they're right.", "quantities": [{"quantity": "the barrier from the lowest earlier minimum on the surface to the saddle, in eV", "methods_and_checks": ["Plane-wave PAW DFT on slabs in the DFT code, with no zero-point terms. A learned potential proposed the structures, r²SCAN+rVV10 converged them, and any other method is a single point on those. This sort of step missed our check against measurements. Against 3 measured activation energies of hydrides' and HCl's sticking on Si(001) and Ge(001), with zero-point terms added and the lowest of our mechanisms for each, r²SCAN+rVV10 was off by 0.33 eV on average (98% of their mean size), and too low in each. On the same structures the error was 0.26 eV (77%) in HSE06-D3(BJ), 0.21 eV (62%) in rev-vdW-DF2, 0.19 eV (57%) in RPBE. An apparent activation energy of sticking is only a rough measure of the saddle's energy from the gas. RPBE has no dispersion term, so can put a state that dispersion binds, as it does a large adsorbed molecule, far too high. The methods' agreement is therefore also counted without it. A value “on a cluster” is a hybrid's on the slab, corrected to the named method on a cluster that is cut from it, and so isn't independent of that hybrid's."], "members": [{"member": "B₂H₆(g) → BH₃* + BH₃(g)", "note": "Only a part of the step has a saddle."}, {"member": "Ge₂H₆(g) → GeH₃* + GeH₃*", "note": "Its own record lists a doubt.", "r²SCAN+rVV10": 0.65, "HSE06-D3(BJ)": 0.7, "rev-vdW-DF2": 0.63, "RPBE": 0.48, "ωB97M-V on a cluster": 0.87}, {"member": "SiHCl₃(g) → SiHCl₂* + Cl*", "r²SCAN+rVV10": 0.23, "HSE06-D3(BJ)": 0.21, "rev-vdW-DF2": 0.24, "RPBE": 0.19, "ωB97M-V on a cluster": 0.25}, {"member": "SiH₂Cl₂(g) → SiH₂Cl* + Cl*", "r²SCAN+rVV10": 0.11, "HSE06-D3(BJ)": 0.13, "rev-vdW-DF2": 0.15, "RPBE": 0.09, "ωB97M-V on a cluster": 0.17}, {"member": "Si₂H₆(g) → SiH₃* + SiH₃*", "r²SCAN+rVV10": 0.53, "HSE06-D3(BJ)": 0.58, "rev-vdW-DF2": 0.56, "RPBE": 0.56, "ωB97M-V on a cluster": 0.74}], "agreement": {"margin": 0.03, "all methods but RPBE and ωB97M-V on a cluster": {"on_each_member's_sign": {"agree": 4, "disagree": 0}, "on_each_pair's_order": {"agree": 6, "disagree": 0}}, "all methods": {"on_each_member's_sign": {"agree": 4, "disagree": 0}, "on_each_pair's_order": {"agree": 5, "disagree": 1}}, "HSE06-D3(BJ) against r²SCAN+rVV10": {"on_each_member's_sign": {"agree": 4, "disagree": 0}, "on_each_pair's_order": {"agree": 6, "disagree": 0}, "mean_difference": 0.025, "mean_absolute_difference_as_percent_of_the_mean_size": 9.2, "mean_absolute_difference_in_changes_between_members_as_percent_of_their_mean_size": 12.5}, "rev-vdW-DF2 against r²SCAN+rVV10": {"on_each_member's_sign": {"agree": 4, "disagree": 0}, "on_each_pair's_order": {"agree": 6, "disagree": 0}, "mean_difference": 0.015, "mean_absolute_difference_as_percent_of_the_mean_size": 6.6, "mean_absolute_difference_in_changes_between_members_as_percent_of_their_mean_size": 10.4}, "RPBE against r²SCAN+rVV10": {"on_each_member's_sign": {"agree": 4, "disagree": 0}, "on_each_pair's_order": {"agree": 5, "disagree": 1}, "mean_difference": -0.05, "mean_absolute_difference_as_percent_of_the_mean_size": 17.1, "mean_absolute_difference_in_changes_between_members_as_percent_of_their_mean_size": 32.3}, "ωB97M-V on a cluster against r²SCAN+rVV10": {"on_each_member's_sign": {"agree": 4, "disagree": 0}, "on_each_pair's_order": {"agree": 6, "disagree": 0}, "mean_difference": 0.127, "mean_absolute_difference_as_percent_of_the_mean_size": 33.6, "mean_absolute_difference_in_changes_between_members_as_percent_of_their_mean_size": 39.1}}}, {"quantity": "the largest rise on the whole way from the reactants to the products, any desorption included, in eV", "methods_and_checks": ["Plane-wave PAW DFT on slabs in the DFT code, with no zero-point terms. A learned potential proposed the structures, r²SCAN+rVV10 converged them, and any other method is a single point on those. This sort of step missed our check against measurements. Against 3 measured activation energies of hydrides' and HCl's sticking on Si(001) and Ge(001), with zero-point terms added and the lowest of our mechanisms for each, r²SCAN+rVV10 was off by 0.33 eV on average (98% of their mean size), and too low in each. On the same structures the error was 0.26 eV (77%) in HSE06-D3(BJ), 0.21 eV (62%) in rev-vdW-DF2, 0.19 eV (57%) in RPBE. An apparent activation energy of sticking is only a rough measure of the saddle's energy from the gas. RPBE has no dispersion term, so can put a state that dispersion binds, as it does a large adsorbed molecule, far too high. The methods' agreement is therefore also counted without it. A value “on a cluster” is a hybrid's on the slab, corrected to the named method on a cluster that is cut from it, and so isn't independent of that hybrid's."], "members": [{"member": "B₂H₆(g) → BH₃* + BH₃(g)", "r²SCAN+rVV10": 0.61, "HSE06-D3(BJ)": 0.66, "rev-vdW-DF2": 0.57, "RPBE": 0.34, "ωB97M-V on a cluster": 0.47}, {"member": "Ge₂H₆(g) → GeH₃* + GeH₃*", "note": "Its own record lists a doubt.", "r²SCAN+rVV10": 0.65, "HSE06-D3(BJ)": 0.7, "rev-vdW-DF2": 0.63, "RPBE": 0.69, "ωB97M-V on a cluster": 0.87}, {"member": "SiHCl₃(g) → SiHCl₂* + Cl*", "r²SCAN+rVV10": 0.23, "HSE06-D3(BJ)": 0.21, "rev-vdW-DF2": 0.24, "RPBE": 0.46, "ωB97M-V on a cluster": 0.25}, {"member": "SiH₂Cl₂(g) → SiH₂Cl* + Cl*", "r²SCAN+rVV10": 0.11, "HSE06-D3(BJ)": 0.13, "rev-vdW-DF2": 0.15, "RPBE": 0.34, "ωB97M-V on a cluster": 0.17}, {"member": "Si₂H₆(g) → SiH₃* + SiH₃*", "r²SCAN+rVV10": 0.53, "HSE06-D3(BJ)": 0.58, "rev-vdW-DF2": 0.56, "RPBE": 0.71, "ωB97M-V on a cluster": 0.74}], "agreement": {"margin": 0.03, "all methods but RPBE and ωB97M-V on a cluster": {"on_each_member's_sign": {"agree": 5, "disagree": 0}, "on_each_pair's_order": {"agree": 9, "disagree": 0, "too_close_to_tell": 1}}, "all methods": {"on_each_member's_sign": {"agree": 5, "disagree": 0}, "on_each_pair's_order": {"agree": 6, "disagree": 2, "too_close_to_tell": 2}}, "HSE06-D3(BJ) against r²SCAN+rVV10": {"on_each_member's_sign": {"agree": 5, "disagree": 0}, "on_each_pair's_order": {"agree": 10, "disagree": 0}, "mean_difference": 0.03, "mean_absolute_difference_as_percent_of_the_mean_size": 8.9, "mean_absolute_difference_in_changes_between_members_as_percent_of_their_mean_size": 11.6}, "rev-vdW-DF2 against r²SCAN+rVV10": {"on_each_member's_sign": {"agree": 5, "disagree": 0}, "on_each_pair's_order": {"agree": 9, "disagree": 0, "too_close_to_tell": 1}, "mean_difference": 0.004, "mean_absolute_difference_as_percent_of_the_mean_size": 6.6, "mean_absolute_difference_in_changes_between_members_as_percent_of_their_mean_size": 14.4}, "RPBE against r²SCAN+rVV10": {"on_each_member's_sign": {"agree": 5, "disagree": 0}, "on_each_pair's_order": {"agree": 6, "disagree": 2, "too_close_to_tell": 2}, "mean_difference": 0.082, "mean_absolute_difference_as_percent_of_the_mean_size": 44.6, "mean_absolute_difference_in_changes_between_members_as_percent_of_their_mean_size": 81.5}, "ωB97M-V on a cluster against r²SCAN+rVV10": {"on_each_member's_sign": {"agree": 5, "disagree": 0}, "on_each_pair's_order": {"agree": 9, "disagree": 1}, "mean_difference": 0.074, "mean_absolute_difference_as_percent_of_the_mean_size": 30.5, "mean_absolute_difference_in_changes_between_members_as_percent_of_their_mean_size": 62.3}}}, {"quantity": "the saddle's energy from the gas, in eV", "methods_and_checks": ["Plane-wave PAW DFT on slabs in the DFT code, with no zero-point terms. A learned potential proposed the structures, r²SCAN+rVV10 converged them, and any other method is a single point on those. This sort of step missed our check against measurements. Against 3 measured activation energies of hydrides' and HCl's sticking on Si(001) and Ge(001), with zero-point terms added and the lowest of our mechanisms for each, r²SCAN+rVV10 was off by 0.33 eV on average (98% of their mean size), and too low in each. On the same structures the error was 0.26 eV (77%) in HSE06-D3(BJ), 0.21 eV (62%) in rev-vdW-DF2, 0.19 eV (57%) in RPBE. An apparent activation energy of sticking is only a rough measure of the saddle's energy from the gas. RPBE has no dispersion term, so can put a state that dispersion binds, as it does a large adsorbed molecule, far too high. The methods' agreement is therefore also counted without it. A value “on a cluster” is a hybrid's on the slab, corrected to the named method on a cluster that is cut from it, and so isn't independent of that hybrid's."], "members": [{"member": "B₂H₆(g) → BH₃* + BH₃(g)", "note": "Only a part of the step has a saddle."}, {"member": "Ge₂H₆(g) → GeH₃* + GeH₃*", "note": "Its own record lists a doubt.", "r²SCAN+rVV10": 0.12, "HSE06-D3(BJ)": -0.01, "rev-vdW-DF2": 0.13, "RPBE": 0.69, "ωB97M-V on a cluster": 0.22}, {"member": "SiHCl₃(g) → SiHCl₂* + Cl*", "r²SCAN+rVV10": -0.16, "HSE06-D3(BJ)": -0.35, "rev-vdW-DF2": -0.13, "RPBE": 0.46, "ωB97M-V on a cluster": -0.27}, {"member": "SiH₂Cl₂(g) → SiH₂Cl* + Cl*", "r²SCAN+rVV10": -0.3, "HSE06-D3(BJ)": -0.47, "rev-vdW-DF2": -0.25, "RPBE": 0.23, "ωB97M-V on a cluster": -0.4}, {"member": "Si₂H₆(g) → SiH₃* + SiH₃*", "r²SCAN+rVV10": 0.09, "HSE06-D3(BJ)": -0.05, "rev-vdW-DF2": 0.16, "RPBE": 0.71, "ωB97M-V on a cluster": 0.17}], "agreement": {"margin": 0.03, "all methods but RPBE and ωB97M-V on a cluster": {"on_each_member's_sign": {"agree": 2, "disagree": 1, "too_close_to_tell": 1}, "on_each_pair's_order": {"agree": 5, "disagree": 0, "too_close_to_tell": 1}}, "all methods": {"on_each_member's_sign": {"agree": 0, "disagree": 3, "too_close_to_tell": 1}, "on_each_pair's_order": {"agree": 5, "disagree": 0, "too_close_to_tell": 1}}, "HSE06-D3(BJ) against r²SCAN+rVV10": {"on_each_member's_sign": {"agree": 2, "disagree": 1, "too_close_to_tell": 1}, "on_each_pair's_order": {"agree": 5, "disagree": 0, "too_close_to_tell": 1}, "mean_difference": -0.158, "mean_absolute_difference_as_percent_of_the_mean_size": 94.0, "mean_absolute_difference_in_changes_between_members_as_percent_of_their_mean_size": 13.9}, "rev-vdW-DF2 against r²SCAN+rVV10": {"on_each_member's_sign": {"agree": 4, "disagree": 0}, "on_each_pair's_order": {"agree": 5, "disagree": 0, "too_close_to_tell": 1}, "mean_difference": 0.04, "mean_absolute_difference_as_percent_of_the_mean_size": 23.9, "mean_absolute_difference_in_changes_between_members_as_percent_of_their_mean_size": 13.2}, "RPBE against r²SCAN+rVV10": {"on_each_member's_sign": {"agree": 2, "disagree": 2}, "on_each_pair's_order": {"agree": 5, "disagree": 0, "too_close_to_tell": 1}, "mean_difference": 0.585, "mean_absolute_difference_as_percent_of_the_mean_size": 349.3, "mean_absolute_difference_in_changes_between_members_as_percent_of_their_mean_size": 21.2}, "ωB97M-V on a cluster against r²SCAN+rVV10": {"on_each_member's_sign": {"agree": 4, "disagree": 0}, "on_each_pair's_order": {"agree": 5, "disagree": 0, "too_close_to_tell": 1}, "mean_difference": -0.0075, "mean_absolute_difference_as_percent_of_the_mean_size": 58.2, "mean_absolute_difference_in_changes_between_members_as_percent_of_their_mean_size": 53.6}}}, {"quantity": "the adsorption energy, in eV", "methods_and_checks": ["Plane-wave PAW DFT on slabs in the DFT code, with no zero-point terms. A learned potential proposed the structures, r²SCAN+rVV10 converged them, and any other method is a single point on those. This sort of step missed our check against measurements. Against 3 measured activation energies of hydrides' and HCl's sticking on Si(001) and Ge(001), with zero-point terms added and the lowest of our mechanisms for each, r²SCAN+rVV10 was off by 0.33 eV on average (98% of their mean size), and too low in each. On the same structures the error was 0.26 eV (77%) in HSE06-D3(BJ), 0.21 eV (62%) in rev-vdW-DF2, 0.19 eV (57%) in RPBE. An apparent activation energy of sticking is only a rough measure of the saddle's energy from the gas. RPBE has no dispersion term, so can put a state that dispersion binds, as it does a large adsorbed molecule, far too high. The methods' agreement is therefore also counted without it. A value “on a cluster” is a hybrid's on the slab, corrected to the named method on a cluster that is cut from it, and so isn't independent of that hybrid's."], "members": [{"member": "B₂H₆(g) → BH₃* + BH₃(g)", "r²SCAN+rVV10": -0.25, "HSE06-D3(BJ)": -0.33, "rev-vdW-DF2": -0.24, "RPBE": 0.12, "ωB97M-V on a cluster": -0.29}, {"member": "Ge₂H₆(g) → GeH₃* + GeH₃*", "note": "Its own record lists a doubt.", "r²SCAN+rVV10": -0.53, "HSE06-D3(BJ)": -0.72, "rev-vdW-DF2": -0.5, "RPBE": 0.21, "ωB97M-V on a cluster": -0.65}, {"member": "SiHCl₃(g) → SiHCl₂* + Cl*", "r²SCAN+rVV10": -0.39, "HSE06-D3(BJ)": -0.56, "rev-vdW-DF2": -0.37, "RPBE": 0.27, "ωB97M-V on a cluster": -0.53}, {"member": "SiH₂Cl₂(g) → SiH₂Cl* + Cl*", "r²SCAN+rVV10": -0.41, "HSE06-D3(BJ)": -0.6, "rev-vdW-DF2": -0.4, "RPBE": 0.34, "ωB97M-V on a cluster": -0.58}, {"member": "Si₂H₆(g) → SiH₃* + SiH₃*", "r²SCAN+rVV10": -0.44, "HSE06-D3(BJ)": -0.63, "rev-vdW-DF2": -0.4, "RPBE": 0.15, "ωB97M-V on a cluster": -0.56}], "agreement": {"margin": 0.03, "all methods but RPBE and ωB97M-V on a cluster": {"on_each_member's_sign": {"agree": 5, "disagree": 0}, "on_each_pair's_order": {"agree": 7, "disagree": 0, "too_close_to_tell": 3}}, "all methods": {"on_each_member's_sign": {"agree": 0, "disagree": 5}, "on_each_pair's_order": {"agree": 2, "disagree": 5, "too_close_to_tell": 3}}, "HSE06-D3(BJ) against r²SCAN+rVV10": {"on_each_member's_sign": {"agree": 5, "disagree": 0}, "on_each_pair's_order": {"agree": 8, "disagree": 0, "too_close_to_tell": 2}, "mean_difference": -0.164, "mean_absolute_difference_as_percent_of_the_mean_size": 40.6, "mean_absolute_difference_in_changes_between_members_as_percent_of_their_mean_size": 39.3}, "rev-vdW-DF2 against r²SCAN+rVV10": {"on_each_member's_sign": {"agree": 5, "disagree": 0}, "on_each_pair's_order": {"agree": 7, "disagree": 0, "too_close_to_tell": 3}, "mean_difference": 0.022, "mean_absolute_difference_as_percent_of_the_mean_size": 5.4, "mean_absolute_difference_in_changes_between_members_as_percent_of_their_mean_size": 13.1}, "RPBE against r²SCAN+rVV10": {"on_each_member's_sign": {"agree": 0, "disagree": 5}, "on_each_pair's_order": {"agree": 3, "disagree": 4, "too_close_to_tell": 3}, "mean_difference": 0.622, "mean_absolute_difference_as_percent_of_the_mean_size": 154.0, "mean_absolute_difference_in_changes_between_members_as_percent_of_their_mean_size": 149.2}, "ωB97M-V on a cluster against r²SCAN+rVV10": {"on_each_member's_sign": {"agree": 5, "disagree": 0}, "on_each_pair's_order": {"agree": 7, "disagree": 0, "too_close_to_tell": 3}, "mean_difference": -0.118, "mean_absolute_difference_as_percent_of_the_mean_size": 29.2, "mean_absolute_difference_in_changes_between_members_as_percent_of_their_mean_size": 45.9}}}, {"quantity": "the reaction energy, in eV", "methods_and_checks": ["Plane-wave PAW DFT on slabs in the DFT code, with no zero-point terms. A learned potential proposed the structures, r²SCAN+rVV10 converged them, and any other method is a single point on those. This sort of step missed our check against measurements. Against 3 measured activation energies of hydrides' and HCl's sticking on Si(001) and Ge(001), with zero-point terms added and the lowest of our mechanisms for each, r²SCAN+rVV10 was off by 0.33 eV on average (98% of their mean size), and too low in each. On the same structures the error was 0.26 eV (77%) in HSE06-D3(BJ), 0.21 eV (62%) in rev-vdW-DF2, 0.19 eV (57%) in RPBE. An apparent activation energy of sticking is only a rough measure of the saddle's energy from the gas. RPBE has no dispersion term, so can put a state that dispersion binds, as it does a large adsorbed molecule, far too high. The methods' agreement is therefore also counted without it. A value “on a cluster” is a hybrid's on the slab, corrected to the named method on a cluster that is cut from it, and so isn't independent of that hybrid's."], "members": [{"member": "B₂H₆(g) → BH₃* + BH₃(g)", "r²SCAN+rVV10": -0.1, "HSE06-D3(BJ)": -0.05, "rev-vdW-DF2": 0.07, "RPBE": 0.24, "ωB97M-V on a cluster": -0.17}, {"member": "Ge₂H₆(g) → GeH₃* + GeH₃*", "note": "Its own record lists a doubt.", "r²SCAN+rVV10": -2.62, "HSE06-D3(BJ)": -2.83, "rev-vdW-DF2": -2.36, "RPBE": -1.81}, {"member": "SiHCl₃(g) → SiHCl₂* + Cl*", "r²SCAN+rVV10": -2.46, "HSE06-D3(BJ)": -2.69, "rev-vdW-DF2": -2.23, "RPBE": -1.47}, {"member": "SiH₂Cl₂(g) → SiH₂Cl* + Cl*", "r²SCAN+rVV10": -2.37, "HSE06-D3(BJ)": -2.53, "rev-vdW-DF2": -2.13, "RPBE": -1.61, "ωB97M-V on a cluster": -2.46}, {"member": "Si₂H₆(g) → SiH₃* + SiH₃*", "r²SCAN+rVV10": -2.63, "HSE06-D3(BJ)": -2.82, "rev-vdW-DF2": -2.39, "RPBE": -1.84, "ωB97M-V on a cluster": -2.75}], "agreement": {"margin": 0.03, "all methods but RPBE and ωB97M-V on a cluster": {"on_each_member's_sign": {"agree": 4, "disagree": 1}, "on_each_pair's_order": {"agree": 9, "disagree": 0, "too_close_to_tell": 1}}, "all methods": {"on_each_member's_sign": {"agree": 4, "disagree": 1}, "on_each_pair's_order": {"agree": 8, "disagree": 1, "too_close_to_tell": 1}}, "HSE06-D3(BJ) against r²SCAN+rVV10": {"on_each_member's_sign": {"agree": 5, "disagree": 0}, "on_each_pair's_order": {"agree": 9, "disagree": 0, "too_close_to_tell": 1}, "mean_difference": -0.148, "mean_absolute_difference_as_percent_of_the_mean_size": 8.3, "mean_absolute_difference_in_changes_between_members_as_percent_of_their_mean_size": 11.5}, "rev-vdW-DF2 against r²SCAN+rVV10": {"on_each_member's_sign": {"agree": 4, "disagree": 1}, "on_each_pair's_order": {"agree": 9, "disagree": 0, "too_close_to_tell": 1}, "mean_difference": 0.228, "mean_absolute_difference_as_percent_of_the_mean_size": 11.2, "mean_absolute_difference_in_changes_between_members_as_percent_of_their_mean_size": 3.6}, "RPBE against r²SCAN+rVV10": {"on_each_member's_sign": {"agree": 4, "disagree": 1}, "on_each_pair's_order": {"agree": 8, "disagree": 1, "too_close_to_tell": 1}, "mean_difference": 0.738, "mean_absolute_difference_as_percent_of_the_mean_size": 36.2, "mean_absolute_difference_in_changes_between_members_as_percent_of_their_mean_size": 25.4}, "ωB97M-V on a cluster against r²SCAN+rVV10": {"on_each_member's_sign": {"agree": 3, "disagree": 0}, "on_each_pair's_order": {"agree": 3, "disagree": 0}, "mean_difference": -0.0933, "mean_absolute_difference_as_percent_of_the_mean_size": 5.5, "mean_absolute_difference_in_changes_between_members_as_percent_of_their_mean_size": 2.0}}}]}